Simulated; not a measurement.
{"formula": "CaMnOS", "space_group": "Pnma", "property": "magnetic ordering temperature, exchange couplings and magnons", "method": {"name": "r²SCAN fit to collinear orders' energies, with a classical Monte Carlo", "program": "The DFT code and UppASD 6.0.2", "known_error": "On insulators in our tests, it came within a quarter of the measured ordering temperature for 8 of 17, and was mostly too high."}, "notes": ["The couplings are from the energies of collinear orders, with the relaxed crystal held. 18 runs were made, in cells of up to 32 atoms. The k-meshes have 16 to 32 points.", "The Curie–Weiss temperature is much rougher than an ordering temperature, and can have the wrong sign where couplings compete.", "A coupling's neighbours are the number of such pairs that an atom of its first site has, on average.", "With the same couplings, quantum spins S would have mean-field and Curie–Weiss temperatures (S + 1)/S times as large as these classical ones.", "For Cr, Mn, Fe and Ni, r²SCAN's couplings are about 1.2 to 2.2 times too strong (judging by Alaei et al., arXiv:2504.15764). Classical spins order too low, which partly hides that in the temperature.", "The remaining notes are on the crystal's structure and ground state.", "r²SCAN can choose the wrong magnetic order, or give one to a crystal that really has none."], "caution": "Some of these results are doubtful; see the notes after them.", "structure": {"cell": {"a": 5.754, "b": 3.765, "c": 13.37}, "sites": [["Ca", "4c", 0.2503, 0.25, 0.0856], ["Mn", "4c", 0.3421, 0.25, 0.8091], ["O", "4c", 0.1879, 0.25, 0.679], ["S", "4c", 0.257, 0.25, 0.4174]], "relaxed_in": "r²SCAN", "starting_structure": "a calculated one from the Open Quantum Materials Database"}, "values": {"neel_temperature_K": 252, "mean_field_temperature_K": 628, "curie_weiss_temperature_K": -687, "model_keeps_the_order": true, "magnon_bandwidth_meV": 64, "fastest_magnon_speed_km_per_s": 22, "mean_spins_with_what_they_induce_μB": {"Mn": 5.0}, "chief_couplings": [{"pair": "Mn–Mn", "distance_Å": 3.28, "neighbours": 2, "spins": "opposed", "J_meV": -51.9}, {"pair": "Mn–Mn", "distance_Å": 3.77, "neighbours": 2, "spins": "opposed", "J_meV": -31.6}, {"pair": "Mn–Mn", "distance_Å": 5.0, "neighbours": 4, "spins": "parallel", "J_meV": -0.6}, {"pair": "Mn–Mn", "distance_Å": 5.74, "neighbours": 2, "spins": "half opposed", "J_meV": -0.6}, {"pair": "Mn–Mn", "distance_Å": 5.75, "neighbours": 2, "spins": "parallel", "J_meV": -1.4}, {"pair": "Mn–Mn", "distance_Å": 6.71, "neighbours": 2, "spins": "half opposed", "J_meV": -0.7}, {"pair": "Mn–Mn", "distance_Å": 6.88, "neighbours": 4, "spins": "opposed", "J_meV": -0.15}, {"pair": "Mn–Mn", "distance_Å": 7.03, "neighbours": 4, "spins": "half opposed", "J_meV": -0.49}]}, "ground_state": {"method": "r²SCAN", "program": "dft", "energy_above_hull_meV_per_atom": 0, "magnetic_order": "antiferromagnetic"}, "notes_on_the_results": {"notes": ["They are fitted to E = −Σ J e·e over pairs of unit vectors, so a positive J favours parallel spins. There are 8 couplings, out to 7.0 Å, which take in those of longer bonds. The fit misses the energies by 0.07 meV per spin, where those energies span 170 meV per spin.", "All of one atom's couplings add up to: Mn +162 meV. In such a sum each counts as positive where it favours this order. In the model, parallel spins lie 170 meV per spin above this order, with the structure held.", "In the model this order is stable against every small turn, so no spiral, canting or other order lies lower.", "In one direction its order has next to no stiffness, since its layers or chains are hardly coupled or since couplings cancel, and a lone layer or chain of such spins never quite orders. So the Monte Carlo's figure is only an estimate: the temperature at which the order spreads across the finite sample that was simulated, or across one of its layers. Whether and where the real crystal orders would depend on its anisotropy and on quantum fluctuations, which are left out.", "The magnons are from linear spin-wave theory without anisotropy. The long waves' speed in the slowest direction couldn't be settled.", "The remaining notes are on the crystal's structure and ground state.", "Without a U, the gap in r²SCAN of a compound with moments on an open d shell can be several times too narrow."]}, "run_times": {"this_property": ["r²SCAN single point, 10 runs (32 atoms, spin-polarised): from 8 s (16 k-points) to 26 s (18 k-points) on 16 vCPUs (AMD EPYC), summing to 1.9 min.", "r²SCAN single point, 8 runs (spin-polarised): from 10 s (16 atoms, 32 k-points) to 35 s (32 atoms, 20 k-points) on 4 vCPUs (AMD EPYC), summing to 2.9 min.", "UppASD, classical Heisenberg Monte Carlo temperature scan with the model's ground state and spin waves (8 spins and 88 couplings per cell, supercells of some thousands of spins): 36 s on 16 vCPUs (Intel Xeon).", "Together these used 51 vCPU-minutes."]}}